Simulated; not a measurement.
{"formula": "La3YO6", "space_group": "Ia-3", "property": "point defect", "of": {"defect": "La on Y's site"}, "method": {"name": "DD-RSH-CAM supercell at one k-point, with the atoms relaxed from where r²SCAN left them after a search in PBEsol, and corrected for its size", "program": "VASP 6.6.1, with our DFT code for the band gap and the permittivities, and pydefect 0.10.1 for the correction", "known_error": "This sort of defect wasn't checked systematically, but donors' levels deeper than 0.1 eV were 0.4 eV from measured ones on average, and anion vacancies' 0.2 eV; those tests had no relaxation in the hybrid."}, "notes": ["Where La has a partly filled d or f shell, its levels are less sure, since its starting structures and spins come from semilocal functionals, and a hybrid too can misplace such a shell. Much of the conduction-band bottom lies on La, whose 4f levels r²SCAN misplaces, so the defect's levels are less sure than usual.", "An electron that might trap itself beside it wasn't sought. This La has no valence electron left to give once the defect's charge is 0, so at +2 the further holes are on the host's atoms. Only the nearest neighbours are listed, so longer bonds may be left out.", "In our tests on nine oxides of Zn, Cd or main-group metals, DD-RSH-CAM's gap was always wider than the measured one, by 0.7 eV on average. So this gap may be too wide, and levels may lie nearer one edge or both than is given.", "The remaining notes are on the crystal's structure and ground state.", "The gap in r²SCAN is typically 20 to 30% too narrow, by our tests."], "caution": "Some of these results are doubtful; see the notes after them.", "values": {"host_band_gap_eV": 5.87, "stable_charges": null, "transition_levels": [{"charges": "+2/+1", "above_valence_band_eV": null, "below_conduction_band_eV": null}, {"charges": "+1/0", "above_valence_band_eV": null, "below_conduction_band_eV": null}]}, "structure": {"cell": {"a": 11.192}, "sites": [["La", "24d", 0.2815, 0, 0.25], ["Y", "8a", 0, 0, 0], ["O", "48e", 0.0954, 0.1343, 0.6266]], "relaxed_in": "r²SCAN", "starting_structure": "an ordered model of a disordered alloy, made by putting other elements into a structure from the Materials Project or the Crystallography Open Database and relaxing it with the learned potential PET-OMat"}, "ground_state": {"method": "r²SCAN", "program": "our DFT code", "energy_above_hull_meV_per_atom": 23, "magnetic_order": "none"}, "notes_on_the_results": {"notes": ["Charges from +2 to −2 were calculated, in a supercell of 80 atoms whose images lie 11.2 Å apart. There, at one mean-value k-point, away from Γ, VASP relaxed 17 defect structures with PBEsol, and then, with r²SCAN, the best at each charge that the defect held. A relaxation stops, often at its first step in the second functional, once it is predicted to gain under 4 meV more in the first or 8 meV in the second, and that gain is counted. One that runs out of steps may have up to 50 meV left. The size correction (after Kumagai and Oba) uses a static permittivity of 16.4.", "VASP then relaxed the perfect cell and three of the defect's structures in DD-RSH-CAM, on the same lattice. The perfect cell's atoms moved by up to 0.02 Å, which gained 0.10 eV, and the defect's structures were given the same moves beforehand. The valence-band top is the perfect cell's highest level, moved by r²SCAN's step from its k-point to the true top. The gap of 5.87 eV is DD-RSH-CAM's by our DFT code on r²SCAN's structure, plus the 0.05 eV by which relaxing widened it at the cell's k-point. DD-RSH-CAM's share of exact exchange falls from 100% at short range to 25% at long range, which is the inverse of the crystal's electronic permittivity, and is half way between at 0.4 Å.", "The study in r²SCAN has these doubts. A hole traps itself beside it by 0.19 eV, and in the perfect crystal by 0.32 eV, so the defect hardly binds it, and the energy and levels at a charge of +1 aren't counted. The hybrid started only from its structures, so a level beside a charge of +1 isn't settled here either.", "With r²SCAN, VASP also ran the states that are stable or nearly so in a larger supercell, of 160 atoms whose images lie 15.8 Å apart, but not every run there finished and came to rest. So they all keep the first cell's energies.", "As the Fermi level rises through the gap, the defect's charge seems to go from +2 to +1, then 0. (+2/+1) isn't settled, and came out 1.13 eV above the valence-band top and 4.73 eV below the conduction-band bottom. (+1/0) isn't settled, and came out 1.18 eV above the valence-band top and 4.69 eV below the conduction-band bottom. No negative state was found to be stable in the gap.", "Counting from the valence-band top, the study from r²SCAN's energies, in HSE06's gap of 4.5 eV, has (+1/0) at 0.19 eV. That puts (+1/0) 4.34 eV below HSE06's conduction-band bottom. That study's energy at a charge of +1 isn't plain r²SCAN's, whose self-interaction tends to spread a carrier. The trapped hole's energy is taken from its orbital, as calculated in the same structure without that carrier. Not all of that study's levels are settled.", "At a charge of 0, it has 6 O at 2.44 Å, where Y had 6 O at 2.32 Å. At a charge of +1, with one unpaired electron and 85% of the atoms' spin on one O, it has 6 O at 2.32 to 2.60 Å, where Y had 6 O at 2.32 Å. At a charge of +2, it has 6 O at 2.29 to 2.46 Å, where Y had 6 O at 2.32 Å, and lies 0.4 Å off the site, and one O atom has moved 0.9 Å off its site, and two O have formed a bond of 1.48 Å.", "The defect's own relaxation in DD-RSH-CAM gained 0.11 eV at +2, 0.24 eV at +1 and 0.01 eV at 0.", "The following capture's numbers are only for information, and aren't settled, since its level isn't. At a charge of +1 the defect can capture an electron from the conduction-band bottom, which frees 4.69 eV. The atoms then move, by 3.5 amu^½ Å in mass-weighted distance, and give 1.26 eV to phonons, so the emission peaks at 3.43 eV. Of that relaxation, 0.33 eV is the correction for the cell's size, mostly for the ions' polarisation beyond it. The motion and its forces are only those within the cell. By the forces that set off that motion, the phonons' mean energy is 43 meV, and so the Huang–Rhys factor is 29. That makes the band 0.55 eV wide at half its height in the cold, and 0.66 eV at 300 K. The two states' parabolas cross 2.3 eV up, which is the classical barrier to capture without light. Any error in DD-RSH-CAM's gap passes into these energies.", "The remaining notes are on the crystal's structure and ground state.", "Another structure of this formula, one built by analogy in space group R-3, lies 20 meV per atom below the crystal."]}, "run_times": {"this_property": ["Our DFT code, r²SCAN DFPT permittivity and Born charges with their ground state (40 atoms, 3×3×3 k-mesh, further k-points of its own for the field's response): 42 s on 16 vCPUs (AMD EPYC).", "Our DFT code, RPA@r²SCAN dielectric matrix at one q-point with its ground state (40 atoms, 1 k-point, 2,924 empty bands, 100 eV screening cutoff): 2.3 min on 16 vCPUs (AMD EPYC).", "Our DFT code, DD-RSH-CAM single point (40 atoms, 2×2×2 k-mesh): 1.8 min on 16 vCPUs (AMD EPYC).", "Our DFT code, DD-RSH-CAM's screened stand-in single point with band energies (40 atoms, 2×2×2 k-mesh, bands at 1 k-point): 3.5 min on 16 vCPUs (AMD EPYC).", "Our DFT code, r²SCAN single point (40 atoms, 3×3×3 k-mesh): 16 s on 4 vCPUs (AMD EPYC).", "Our DFT code, HSE06 single point with band energies (40 atoms, 2×2×2 k-mesh, bands at 1 k-point): 2.9 min on 16 vCPUs (AMD EPYC).", "Our DFT code, r²SCAN single point with band energies (40 atoms, 3×3×3 k-mesh, bands at 4 k-points): 8 s on 16 vCPUs (AMD EPYC).", "Our DFT code, r²SCAN DFPT Γ-point phonons, permittivity and Born charges with their ground state (40 atoms, 3×3×3 k-mesh, further k-points of its own for the field's response): 2.1 min on 16 vCPUs (AMD EPYC).", "pydefect, finite-size charge corrections, 24 runs: 2 to 9 s each on 4 vCPUs, summing to 90 s.", "Its runs, timed or not, include those on the perfect crystal, and the semilocal search for the defect's structures."]}}